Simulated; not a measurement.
{"formula": "Sc3NiIn", "space_group": "P6_3/mmc", "property": "plasma frequency and Fermi velocity", "method": {"name": "r²SCAN", "program": "The DFT code and BoltzTraP2 26.3.1", "known_error": "In our tests on 28 metals, its plasma frequencies missed the measured ones by 13% in the median and were mostly too high, most of all in the magnets Fe and FeSn, at 1.7 and 2.6 times the measured."}, "notes": ["BoltzTraP2 interpolated the bands from 210 irreducible k-points. The sums over the Fermi surface are at 300 K, without spin–orbit coupling. The plasma frequency is Drude's, unscreened. All electrons are taken to have one mean free path λ, which isn't calculated. Correlations that make electrons heavier are left out."], "structure": {"cell": {"a": 7.032, "c": 4.959}, "sites": [["Sc", "6h", 0.8192, 0.6384, 0.25], ["Ni", "2a", 0, 0, 0], ["In", "2c", "1/3", "2/3", 0.25]], "relaxed_in": "r²SCAN", "starting_structure": "a calculated one from the Alexandria database"}, "values": {"plasma_frequency_eV": 2.27, "rms_fermi_velocity_1e5_m_per_s": 3.06, "resistivity_times_mean_free_path_1e-16_ohm_m2": 30.7, "lowest_plasma_frequency_eV": 1.9, "highest_plasma_frequency_eV": 2.87, "resistivity_times_mean_free_path_along_best_axis_1e-16_ohm_m2": 20.1, "resistivity_times_mean_free_path_along_worst_axis_1e-16_ohm_m2": 41.7}, "ground_state": {"method": "r²SCAN", "program": "dft", "energy_above_hull_meV_per_atom": 89, "magnetic_order": "none"}, "notes_on_the_results": {"notes": ["The plasma frequency is 1.90 eV in the ab plane and 2.87 along c, with a root mean square of 2.27. On their own k-mesh, these sums have 0.45 states per eV and atom at the Fermi level.", "The resistivity times λ is 41.7 × 10⁻¹⁶ Ω m² in the ab plane and 20.1 along c, with a harmonic mean of 30.7."]}, "run_times": {"this_property": ["r²SCAN single point with band energies (10 atoms, 288 k-points, bands at 48 k-points): 25 s on 4 vCPUs (Intel Xeon).", "r²SCAN single point with band energies, 4 runs (10 atoms, 288 k-points): from 9 s (bands at 98 k-points) to 29 s (bands at 320 k-points) on 16 vCPUs, summing to 63 s.", "BoltzTraP2, band interpolation and Boltzmann transport, 3 runs (10 atoms, 8 bands): from 4 s (48 irreducible k-points) to 5 s (210 irreducible k-points) on 4 vCPUs (AMD EPYC), summing to 13 s.", "Together these used 19 vCPU-minutes."]}}